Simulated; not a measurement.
{"formula": "CaCuV2O7", "space_group": "P2/c", "property": "electric field gradients and quadrupole couplings", "method": {"name": "r²SCAN+U (U = 3 eV on Cu and 1 eV on V)", "program": "dft", "known_error": "In our tests on 74 crystals, none a known magnet or with a U, 83 quadrupole couplings lay typically 10% from the measured ones, but small ones can be far off, and in four salts with nearly degenerate d orbitals Fe's Mössbauer splittings were mostly 1.6 to 3 times too large."}, "notes": ["The gradients are for atoms at rest. Vzz is the tensor's principal value of largest size. A coupling is the size of eQVzz/h, for the isotope's tabulated quadrupole moment Q (Stone, IAEA, INDC(NDS)-0833, 2021). A site's number counts its element's sites in the structure's order.", "The gradients are those of the magnetic state, whose order, uneven filling of the orbitals or slight distortion can give a site a gradient or an asymmetry that the structure's symmetry forbids. Where it makes a site's atoms differ, the largest is given. An NQR line leaves out the hyperfine field of that order, which would split it.", "The remaining notes are on the crystal's structure and ground state.", "In our tests on ten oxides and oxychlorides of divalent Cu, the gap in r²SCAN with a U missed measured ones by 0.4 eV on average, and was from 1.0 too narrow to 0.4 too wide.", "r²SCAN+U can choose the wrong magnetic order, or give one to a crystal that really has none."], "caution": "Some of these results are doubtful; see the notes after them.", "values": {"sites": {"Ca1": {"Vzz_1e21_V_per_m2": -2.37, "asymmetry": 0.81, "isotope": "43Ca", "quadrupole_coupling_size_MHz": 2.34, "highest_NQR_line_MHz": 0.466}, "Ca2": {"Vzz_1e21_V_per_m2": -2.64, "asymmetry": 0.95, "isotope": "43Ca", "quadrupole_coupling_size_MHz": 2.6, "highest_NQR_line_MHz": 0.504}, "Cu1": {"Vzz_1e21_V_per_m2": -14.5, "asymmetry": 0.05, "Vzz_axis": "at 78° to its shortest bond (to O)", "isotope": "63Cu", "quadrupole_coupling_size_MHz": 76.9, "highest_NQR_line_MHz": 38.5}, "Cu2": {"Vzz_1e21_V_per_m2": -13.3, "asymmetry": 0.03, "Vzz_axis": "at 80° to its shortest bond (to O)", "isotope": "63Cu", "quadrupole_coupling_size_MHz": 70.7, "highest_NQR_line_MHz": 35.4}, "V1": {"Vzz_1e21_V_per_m2": 2.93, "asymmetry": 0.27, "isotope": "51V", "quadrupole_coupling_size_MHz": 3.68, "highest_NQR_line_MHz": 0.783}, "V2": {"Vzz_1e21_V_per_m2": 2.65, "asymmetry": 0.19, "isotope": "51V", "quadrupole_coupling_size_MHz": 3.33, "highest_NQR_line_MHz": 0.71}, "V3": {"Vzz_1e21_V_per_m2": 6.51, "asymmetry": 0.11, "isotope": "51V", "quadrupole_coupling_size_MHz": 8.19, "highest_NQR_line_MHz": 1.75}, "O1": {"Vzz_1e21_V_per_m2": 3.97, "asymmetry": 0.11, "isotope": "17O", "quadrupole_coupling_size_MHz": 2.46, "highest_NQR_line_MHz": 0.735}, "O2": {"Vzz_1e21_V_per_m2": -2.07, "asymmetry": 0.28, "isotope": "17O", "quadrupole_coupling_size_MHz": 1.28, "highest_NQR_line_MHz": 0.379}, "O3": {"Vzz_1e21_V_per_m2": 4.59, "asymmetry": 0.28, "isotope": "17O", "quadrupole_coupling_size_MHz": 2.84, "highest_NQR_line_MHz": 0.84}, "O4": {"Vzz_1e21_V_per_m2": 5.12, "asymmetry": 0.97, "isotope": "17O", "quadrupole_coupling_size_MHz": 3.17, "highest_NQR_line_MHz": 0.843}, "O5": {"Vzz_1e21_V_per_m2": 3.44, "asymmetry": 0.46, "isotope": "17O", "quadrupole_coupling_size_MHz": 2.13, "highest_NQR_line_MHz": 0.615}, "O6": {"Vzz_1e21_V_per_m2": 5.25, "asymmetry": 0.95, "isotope": "17O", "quadrupole_coupling_size_MHz": 3.25, "highest_NQR_line_MHz": 0.866}, "O7": {"Vzz_1e21_V_per_m2": -1.72, "asymmetry": 0.39, "isotope": "17O", "quadrupole_coupling_size_MHz": 1.06, "highest_NQR_line_MHz": 0.31}, "O8": {"Vzz_1e21_V_per_m2": 4.83, "asymmetry": 0.25, "isotope": "17O", "quadrupole_coupling_size_MHz": 2.99, "highest_NQR_line_MHz": 0.886}, "O9": {"Vzz_1e21_V_per_m2": 4.41, "asymmetry": 0.71, "isotope": "17O", "quadrupole_coupling_size_MHz": 2.73, "highest_NQR_line_MHz": 0.758}, "O10": {"Vzz_1e21_V_per_m2": 4.93, "asymmetry": 0.75, "isotope": "17O", "quadrupole_coupling_size_MHz": 3.05, "highest_NQR_line_MHz": 0.841}, "O11": {"Vzz_1e21_V_per_m2": -2.86, "asymmetry": 0.7, "isotope": "17O", "quadrupole_coupling_size_MHz": 1.77, "highest_NQR_line_MHz": 0.493}}}, "structure": {"cell": {"a": 10.068, "b": 8.857, "c": 10.19, "beta": 91.51}, "sites": [["Ca", "2e", 0, 0.0657, 0.25], ["Ca", "4g", 0.3211, 0.4451, 0.9325], ["Cu", "2e", 0, 0.4432, 0.25], ["Cu", "4g", 0.3071, 0.065, 0.91], ["V", "4g", 0.0216, 0.2948, 0.5411], ["V", "4g", 0.3346, 0.204, 0.2116], ["V", "4g", 0.3368, 0.2529, 0.6174], ["O", "2f", 0.5, 0.147, 0.25], ["O", "4g", 0.0045, 0.124, 0.599], ["O", "4g", 0.02, 0.2856, 0.1228], ["O", "4g", 0.079, 0.4184, 0.8774], ["O", "4g", 0.1907, 0.3543, 0.5599], ["O", "4g", 0.2311, 0.0747, 0.283], ["O", "4g", 0.3081, 0.3744, 0.2697], ["O", "4g", 0.308, 0.2164, 0.0449], ["O", "4g", 0.3286, 0.2273, 0.7841], ["O", "4g", 0.3514, 0.091, 0.5347], ["O", "4g", 0.4514, 0.3793, 0.5754]], "relaxed_in": "r²SCAN+U (U = 3 eV on Cu and 1 eV on V)", "starting_structure": "a measured one from the Crystallography Open Database"}, "ground_state": {"method": "r²SCAN+U", "program": "dft", "energy_above_hull_meV_per_atom": 4, "magnetic_order": "antiferromagnetic", "kind_of_order_is_decided_in_this_method": false}, "notes_on_the_results": {"notes": ["By Löwdin's projections, Cu1's d orbitals hold 9.23 electrons, and dxy + dx²−y² − (dxz + dyz)/2 − dz² is −0.66, with z along the axis of Vzz; Cu2's d orbitals hold 9.22 electrons, and dxy + dx²−y² − (dxz + dyz)/2 − dz² is −0.67, with z along the axis of Vzz. These counts move charge from anions to cations, so they compare only between sites with like neighbours, and to about 0.03 electron. A positive imbalance makes Vzz more positive, but uneven p orbitals, which aren't counted, often outweigh it.", "Where the asymmetry is near 1, Vzz's sign and axis say little.", "The remaining notes are on the crystal's structure and ground state.", "The magnetic order is undecided, since the lowest states are too close to rank with confidence.", "The electrons with a U may settle in several states, and this is the lowest that a search found in this cell."]}, "run_times": {"this_property": ["r²SCAN+U single point with electric field gradients (66 atoms, 48 k-points, spin-polarised): 6.8 min on 16 vCPUs (AMD EPYC).", "r²SCAN+U single point (66 atoms, 48 k-points, spin-polarised): 8.3 min on 16 vCPUs (AMD EPYC).", "Together these used 4.0 vCPU-hours."]}}